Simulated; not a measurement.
{"formula": "Sr4Rh2HfO9", "space_group": "P321", "property": "band gap under pressure", "method": {"name": "r²SCAN, from cells of slightly less and more volume with the shape and atoms relaxed, at 0 K", "program": "dft", "known_error": "In our tests of r²SCAN on nine mostly stiff crystals without moments, the gap's dE/d ln V was on average 1.0 eV from the measured one and its dE/dP 7 meV per GPa, though a soft crystal's error per GPa can be many times that."}, "notes": ["The slopes leave out spin–orbit coupling, which can change them.", "The remaining notes are on the crystal's structure and ground state.", "In our tests on compounds of Rh, Ir, Pd, Pt or Au with oxygen or a halogen, the gap in r²SCAN was typically 30 to 50% narrower than HSE06's, which may itself be too wide."], "caution": "Some of these results are doubtful; see the notes after them.", "values": {"gap_slope_with_pressure_meV_per_GPa": 9.5, "gap_slope_with_log_volume_eV": -1.05, "least_direct_gap_slope_with_log_volume_eV": -0.98, "hydrostatic_bulk_modulus_GPa": 110}, "structure": {"cell": {"a": 9.681, "c": 8.161}, "sites": [["Sr", "3e", 0.3694, 0, 0], ["Sr", "3f", 0.3219, 0, 0.5], ["Sr", "6g", 0.0363, 0.7006, 0.7476], ["Rh", "2c", 0, 0, 0.3333], ["Rh", "2d", "1/3", "2/3", 0.5694], ["Rh", "2d", "1/3", "2/3", 0.9029], ["Hf", "1a", 0, 0, 0], ["Hf", "2d", "1/3", "2/3", 0.2389], ["O", "3f", 0.8428, 0, 0.5], ["O", "6g", 0.0036, 0.1646, 0.1717], ["O", "6g", 0.1609, 0.5153, 0.7363], ["O", "6g", 0.179, 0.6836, 0.0641], ["O", "6g", 0.188, 0.6937, 0.4086]], "relaxed_in": "r²SCAN", "starting_structure": "a guess, made by putting other elements into another crystal's structure, and relaxing or resizing it with learned potentials"}, "ground_state": {"method": "r²SCAN", "program": "dft", "energy_above_hull_meV_per_atom": 0, "band_gap_eV": 2.36, "band_gap_with_spin_orbit_eV": 2.33, "magnetic_order": "none"}, "notes_on_the_results": {"notes": ["With 2% less and more volume (steps of 0.02 in ln V), and the shape and atoms relaxed, the pressure changes by +2.32 and −2.10 GPa, which is a bulk modulus of 110 GPa. Each 1% of volume changes a by 0.39% and c by 0.22%.", "The r²SCAN gap changes by +22 meV when squeezed and by −20 meV when stretched, so dE/d ln V is −1.05 eV and dE/dP is 9.5 meV per GPa.", "The least direct gap changes by +21 meV when squeezed and by −18 meV when stretched, so its dE/d ln V is −0.98 eV and its dE/dP is 8.9 meV per GPa.", "A slope of under 1 eV in the volume is within the method's error, so even its sign is unsure."]}, "run_times": {"this_property": ["r²SCAN relaxation in a fixed cell, 5 runs (48 atoms, 80 k-points): from 88 s (3 steps) to 1.8 min (5 steps) on 16 vCPUs (Intel Xeon), summing to 8.1 min.", "r²SCAN single point with band energies, 3 runs (48 atoms, 18 k-points, bands at 22 k-points): 45 to 49 s each on 16 vCPUs (Intel Xeon), summing to 2.4 min.", "Together these used 2.8 vCPU-hours."]}}